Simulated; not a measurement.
{"formula": "Li4BeI6", "space_group": "Cc", "property": "Bader charges", "method": {"name": "r²SCAN+rVV10, with Bader's analysis of the density", "program": "our DFT code", "known_error": "In our tests on over 100 crystals, our DFT code's and VASP's mean charges of an element differed by 0.01 e in the median, and by about 0.3 e at most, in perchlorates, where our DFT code's match a calculation with all the electrons."}, "notes": ["A Bader charge is not an oxidation state: in a salt it's usually smaller, and in an alloy it also counts how the atoms share the space.", "Our own script averages the atoms' charges, and gives any maximum of the density on a bond between two like atoms of a non-metal or metalloid to those atoms.", "The values leave out spin–orbit coupling.", "The remaining notes are on the crystal's structure and ground state.", "The gap of a halide in r²SCAN+rVV10 is typically 25 to 35% too narrow, by our tests.", "With spin–orbit coupling a gap in r²SCAN+rVV10 is usually too narrow, so it needn't be nearer the real one than the gap without."], "values": {"mean_charges_e": {"Li": 0.9, "Be": 1.62, "I": -0.87}, "mean_basin_volumes_Å3": {"Li": 4.4, "Be": 2.5, "I": 54.7}}, "structure": {"cell": {"a": 13.718, "b": 7.885, "c": 13.704, "beta": 109.89}, "sites": [["Li", "4a", 0, 0.0682, 0], ["Li", "4a", 0.1398, 0.2825, 0.3443], ["Li", "4a", 0.3302, 0.3955, 0.6968], ["Li", "4a", 0.3482, 0.107, 0.0083], ["Be", "4a", 0.0769, 0.2356, 0.7599], ["I", "4a", 0.1397, 0.0144, 0.2029], ["I", "4a", 0.1297, 0.4813, 0.687], ["I", "4a", 0.1468, 0.2548, 0.9452], ["I", "4a", 0.3282, 0.2471, 0.5102], ["I", "4a", 0.3916, 0.2615, 0.2043], ["I", "4a", 0.4543, 0.2642, 0.8879]], "relaxed_in": "r²SCAN+rVV10", "starting_structure": "a calculated one from the Alexandria database"}, "ground_state": {"method": "r²SCAN+rVV10", "program": "our DFT code", "energy_above_hull_meV_per_atom": 11, "magnetic_order": "none"}, "run_times": {"this_property": ["Our DFT code, r²SCAN+rVV10 single point with Bader charges (22 atoms, 64 k-points): 39 s on 16 vCPUs (Intel Xeon)."]}}